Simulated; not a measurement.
{"formula": "BaPbZn2F8", "space_group": "I-4", "property": "refractive index and optical absorption", "method": {"name": "r²SCAN by independent particles, moved to HSE06's gap, without excitons, local fields, phonons or spin–orbit coupling", "program": "dft", "known_error": "In our tests on 54 crystals with direct gaps over 1.2 eV, it missed the refractive index measured below the gap by 3% on average, while Abbe numbers were about a quarter too high, and absorption near the edge was often only half the measured."}, "notes": ["If p, d or f levels of Pb form a band edge, spin–orbit coupling mixes them, which can shrink the spread between polarisations.", "The onsets share the error of HSE06's gap. In our tests on ten halides of Tl or Pb, HSE06 without spin–orbit coupling missed the measured gap by 0.3 eV on average, either way.", "In our tests on five halides of Tl or Pb, HSE06's gap with the coupling was 0.4 to 1.0 eV narrower than the measured one.", "Coordinates of k are in the reciprocal axes of the conventional cell.", "The remaining notes are on the crystal's structure and ground state.", "Without spin–orbit coupling, the gap in r²SCAN of a halide of Tl or Pb is typically about 10% too narrow.", "With spin–orbit coupling a gap in r²SCAN is usually too narrow, so it needn't be nearer the real one than the gap without."], "caution": "Some of these results are doubtful; see the notes after them.", "values": {"refractive_index_at_long_wavelengths": 1.58, "electronic_permittivity": 2.49, "refractive_index_at_589_nm": 1.59, "birefringence_at_long_wavelengths": 0.0, "birefringence_at_589_nm": 0.001, "abbe_number": 54, "onset_of_direct_absorption_at_1_per_μm_eV": 6.56, "onset_above_band_gap_eV": 0.02, "onset_of_direct_absorption_at_10_per_μm_eV": 6.76, "direct_absorption_at_589_nm_per_μm": 0, "efficiency_of_an_ideal_solar_cell_0.5_μm_thick_by_direct_absorption_percent": 0.0}, "structure": {"cell": {"a": 5.583, "c": 12.128}, "sites": [["Ba", "2a", 0, 0, 0], ["Pb", "2c", 0, 0.5, 0.25], ["Zn", "2b", 0, 0, 0.5], ["Zn", "2d", 0, 0.5, 0.75], ["F", "8g", 0.1461, 0.2496, 0.4147], ["F", "8g", 0.1639, 0.7463, 0.83]], "relaxed_in": "r²SCAN", "starting_structure": "a calculated one from the Alexandria database"}, "ground_state": {"method": "r²SCAN", "program": "dft", "energy_above_hull_meV_per_atom": 46, "magnetic_order": "none"}, "notes_on_the_results": {"notes": ["Every transition is moved up by 1.12 eV, which makes the least direct gap 6.55 eV, as in HSE06. That is also its band gap.", "The transition across r²SCAN's least direct gap, at the zone-boundary point k = (0, 0, 1), is allowed: its Kane energy 2|p|²/m is 2.37 eV, as a mean over polarisations (0.00 across c and 7.1 along c).", "Some polarisation reaches 1 per μm at 6.55 eV, and at 6.72 eV all of them do, a spread of 0.18 eV. By axis, it is first reached at 6.72 eV across c and 6.55 eV along c.", "Up to 14 eV, the mean ε₂, smoothed by 0.1 eV, has 6 peaks, of which the lowest in energy and the most prominent are 2.2 at 7.0 eV, 2.6 at 8.0 eV, 1.7 at 10.0 eV and 1.7 at 11.2 eV.", "Spin–orbit coupling, which is left out, narrows the least direct gap by 0.36 eV, and may move the onsets by as much."]}, "run_times": {"this_property": ["HSE06 single point with band energies (12 atoms, 32 k-points, bands at 2 k-points): 9 s on 16 vCPUs (AMD EPYC).", "r²SCAN single point with independent-particle optics (12 atoms, 5×5×5 k-mesh, 97 bands, k·p interpolation between the k-points): 61 s on 4 vCPUs (AMD EPYC).", "r²SCAN single point with independent-particle optics (12 atoms, 5×5×5 k-mesh, 1 k-point for the optics, 30 empty bands): 21 s on 4 vCPUs (AMD EPYC).", "Together these used 7.9 vCPU-minutes."]}}